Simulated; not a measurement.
{"series": "XPS shifts: pairs of H in oxygen vacancies in amorphous In–Ga–Zn oxide (In:Ga:Zn = 3:2:1)", "what_changes": "the site", "about": "These values are gathered from the members' own records, and the series may have further members that aren't given here. A pair of members is compared in the methods that have both. The methods disagree on it if two put it in opposite orders, each by more than any stated margin, and it's otherwise too close to tell if one is within that margin. Signs are counted likewise. A percentage is null where the mean size is within the margin. Agreement between methods doesn't show that they're right.", "quantities": [{"quantity": "the change from the perfect film in the mean initial-state shift of the O within 4 Å of the defect at charge 0, in eV", "methods_and_checks": ["Plane-wave PAW DFT in VASP 6.6.1, with the potentials In_d, Ga_d_GW, Zn, O and H, at 450 eV, in a periodic amorphous cell of about 72 metal atoms, made self-consistent at the one k-point (¼, ¼, ¼). Each run begins with a rough one in PBEsol, which in a charged cell gives a BRMIX warning, as it starts from neutral atoms. Every run is a single point at a structure that r²SCAN relaxed in our DFT code, in a cell that a learned potential had quenched. A defect's structure is a minimum from a search about one site. It needn't be the lowest there, nor its charge the stable one. The cell has one defect for about 100 O, and a uniform background cancels any charge. Its O are matched to the perfect film's by the least movement, which also names any vacant site, and a distance from the defect is from the nearest of that site and its H. r²SCAN and LAK are meta-GGAs, and HSE06 is a screened hybrid. A shift is a core electron's binding energy, as XPS sees it, less its element's mean in the perfect cell. An initial-state shift has no hole, and is that of the depth of r²SCAN's 1s level, for the metals too. A shift with the hole comes from the cost in total energy of taking an electron from one atom's O 1s, In 3d, Ga 2p or Zn 2p shell and out of the cell, while the valence electrons relax, without spin, and the atoms and the other core electrons are held. That cost less the 1s level's depth is set against its mean over eight O, or two atoms of that metal, drawn at random from the perfect cell, and the difference is added to the initial-state shift. A defect's cell is aligned with the perfect one on the levels of the half of the atoms that lie furthest from the defect. The atoms described are any hydroxyl's O, the nearest metal to any H on metal and, where electrons are trapped, the nearby metal or pair of metals whose spheres gain most s electrons in r²SCAN. Beside an H, those must also match the metals that hold the electrons in our DFT code. If that leaves no O or no metal, the most changed one is added, which is that within 4 Å whose 1s level the defect moves most, up or down. In, Ga and Zn count as bonded to O within 2.65, 2.35 and 2.5 Å, and to H within 2.45, 2.2 and 2.25, and H to O within 1.3. An initial-state shift can have the wrong sign beside a defect: in our first 450 or so defects, r²SCAN's hole added 0.4 to 1.0 eV at a hydroxyl, and took 0.3 to 1.0 eV from a metal with trapped electrons, 0.2 ± 0.1 from a hydride's metal and 0.1 ± 0.2 from an O beside a vacancy. Beside a charged defect that was alone, with no free carriers, the shifts would be roughly 0.2 eV higher for each positive charge and lower for each negative one, which can be 100% of them, and that isn't added. The few drawn atoms leave the zero of the shifts with a hole unsure by about 0.04 eV, or 8% of a shift of 0.5 eV. In five defects' cells, a cutoff of 600 eV or four k-points moved r²SCAN's shifts by at most 0.01 eV, or 2% of their mean size. Between gases, such shifts were within about 5% of those of PySCF with all electrons, though each metal had only two or three gases. No larger cell was tried, and no second code has repeated a film. Against hydroxyls' measured O 1s shifts in eight crystalline hydroxides and oxyhydroxides, r²SCAN's were 14% (0.16 eV) off on average, mostly too small, which passes our bar of 25%. LAK's and HSE06's were 12% off. In amorphous InGaZnO₄, ZnGa₂O₄ and ZnAl₂O₄, seven separations of O 1s from a metal's line, less the same in that metal's own oxide, were 92% (0.23 eV) off in r²SCAN, which misses that bar, though the sources themselves scatter by 0.1 to 0.3 eV. The shifts of metal–metal bonds in GaSe and InSe had the right sign and were 33% too small, but are too few for a test. No shift at a vacancy or a hydride was checked."], "members": [{"member": "cell 1, site 157", "r²SCAN": -0.06}, {"member": "cell 2, site 82", "r²SCAN": 0.14}, {"member": "cell 3, site 141", "note": "Its form leaves a lasting rearrangement of the film.", "r²SCAN": 0.01}, {"member": "cell 4, site 122", "r²SCAN": -0.13}, {"member": "cell 5, site 73", "r²SCAN": -0.07}, {"member": "cell 6, site 150", "r²SCAN": 0.02}, {"member": "cell 7, site 80", "note": "Its form leaves a lasting rearrangement of the film.", "r²SCAN": 0.36}, {"member": "cell 8, site 126", "r²SCAN": 0.06}]}, {"quantity": "the change from the perfect film in the number of the cell's O with an initial-state shift of over +0.8 eV at charge 0", "methods_and_checks": ["Plane-wave PAW DFT in VASP 6.6.1, with the potentials In_d, Ga_d_GW, Zn, O and H, at 450 eV, in a periodic amorphous cell of about 72 metal atoms, made self-consistent at the one k-point (¼, ¼, ¼). Each run begins with a rough one in PBEsol, which in a charged cell gives a BRMIX warning, as it starts from neutral atoms. Every run is a single point at a structure that r²SCAN relaxed in our DFT code, in a cell that a learned potential had quenched. A defect's structure is a minimum from a search about one site. It needn't be the lowest there, nor its charge the stable one. The cell has one defect for about 100 O, and a uniform background cancels any charge. Its O are matched to the perfect film's by the least movement, which also names any vacant site, and a distance from the defect is from the nearest of that site and its H. r²SCAN and LAK are meta-GGAs, and HSE06 is a screened hybrid. A shift is a core electron's binding energy, as XPS sees it, less its element's mean in the perfect cell. An initial-state shift has no hole, and is that of the depth of r²SCAN's 1s level, for the metals too. A shift with the hole comes from the cost in total energy of taking an electron from one atom's O 1s, In 3d, Ga 2p or Zn 2p shell and out of the cell, while the valence electrons relax, without spin, and the atoms and the other core electrons are held. That cost less the 1s level's depth is set against its mean over eight O, or two atoms of that metal, drawn at random from the perfect cell, and the difference is added to the initial-state shift. A defect's cell is aligned with the perfect one on the levels of the half of the atoms that lie furthest from the defect. The atoms described are any hydroxyl's O, the nearest metal to any H on metal and, where electrons are trapped, the nearby metal or pair of metals whose spheres gain most s electrons in r²SCAN. Beside an H, those must also match the metals that hold the electrons in our DFT code. If that leaves no O or no metal, the most changed one is added, which is that within 4 Å whose 1s level the defect moves most, up or down. In, Ga and Zn count as bonded to O within 2.65, 2.35 and 2.5 Å, and to H within 2.45, 2.2 and 2.25, and H to O within 1.3. An initial-state shift can have the wrong sign beside a defect: in our first 450 or so defects, r²SCAN's hole added 0.4 to 1.0 eV at a hydroxyl, and took 0.3 to 1.0 eV from a metal with trapped electrons, 0.2 ± 0.1 from a hydride's metal and 0.1 ± 0.2 from an O beside a vacancy. Beside a charged defect that was alone, with no free carriers, the shifts would be roughly 0.2 eV higher for each positive charge and lower for each negative one, which can be 100% of them, and that isn't added. The few drawn atoms leave the zero of the shifts with a hole unsure by about 0.04 eV, or 8% of a shift of 0.5 eV. In five defects' cells, a cutoff of 600 eV or four k-points moved r²SCAN's shifts by at most 0.01 eV, or 2% of their mean size. Between gases, such shifts were within about 5% of those of PySCF with all electrons, though each metal had only two or three gases. No larger cell was tried, and no second code has repeated a film. Against hydroxyls' measured O 1s shifts in eight crystalline hydroxides and oxyhydroxides, r²SCAN's were 14% (0.16 eV) off on average, mostly too small, which passes our bar of 25%. LAK's and HSE06's were 12% off. In amorphous InGaZnO₄, ZnGa₂O₄ and ZnAl₂O₄, seven separations of O 1s from a metal's line, less the same in that metal's own oxide, were 92% (0.23 eV) off in r²SCAN, which misses that bar, though the sources themselves scatter by 0.1 to 0.3 eV. The shifts of metal–metal bonds in GaSe and InSe had the right sign and were 33% too small, but are too few for a test. No shift at a vacancy or a hydride was checked."], "members": [{"member": "cell 1, site 157", "r²SCAN": 0.0}, {"member": "cell 2, site 82", "r²SCAN": 0.0}, {"member": "cell 3, site 141", "note": "Its form leaves a lasting rearrangement of the film.", "r²SCAN": 1.0}, {"member": "cell 4, site 122", "r²SCAN": 0.0}, {"member": "cell 5, site 73", "r²SCAN": 1.0}, {"member": "cell 6, site 150", "r²SCAN": 0.0}, {"member": "cell 7, site 80", "note": "Its form leaves a lasting rearrangement of the film.", "r²SCAN": 4.0}, {"member": "cell 8, site 126", "r²SCAN": 0.0}]}, {"quantity": "the change from the perfect film in the mean initial-state shift of the O other than a hydroxyl's within 4 Å of the defect at charge +2, in eV", "methods_and_checks": ["Plane-wave PAW DFT in VASP 6.6.1, with the potentials In_d, Ga_d_GW, Zn, O and H, at 450 eV, in a periodic amorphous cell of about 72 metal atoms, made self-consistent at the one k-point (¼, ¼, ¼). Each run begins with a rough one in PBEsol, which in a charged cell gives a BRMIX warning, as it starts from neutral atoms. Every run is a single point at a structure that r²SCAN relaxed in our DFT code, in a cell that a learned potential had quenched. A defect's structure is a minimum from a search about one site. It needn't be the lowest there, nor its charge the stable one. The cell has one defect for about 100 O, and a uniform background cancels any charge. Its O are matched to the perfect film's by the least movement, which also names any vacant site, and a distance from the defect is from the nearest of that site and its H. r²SCAN and LAK are meta-GGAs, and HSE06 is a screened hybrid. A shift is a core electron's binding energy, as XPS sees it, less its element's mean in the perfect cell. An initial-state shift has no hole, and is that of the depth of r²SCAN's 1s level, for the metals too. A shift with the hole comes from the cost in total energy of taking an electron from one atom's O 1s, In 3d, Ga 2p or Zn 2p shell and out of the cell, while the valence electrons relax, without spin, and the atoms and the other core electrons are held. That cost less the 1s level's depth is set against its mean over eight O, or two atoms of that metal, drawn at random from the perfect cell, and the difference is added to the initial-state shift. A defect's cell is aligned with the perfect one on the levels of the half of the atoms that lie furthest from the defect. The atoms described are any hydroxyl's O, the nearest metal to any H on metal and, where electrons are trapped, the nearby metal or pair of metals whose spheres gain most s electrons in r²SCAN. Beside an H, those must also match the metals that hold the electrons in our DFT code. If that leaves no O or no metal, the most changed one is added, which is that within 4 Å whose 1s level the defect moves most, up or down. In, Ga and Zn count as bonded to O within 2.65, 2.35 and 2.5 Å, and to H within 2.45, 2.2 and 2.25, and H to O within 1.3. An initial-state shift can have the wrong sign beside a defect: in our first 450 or so defects, r²SCAN's hole added 0.4 to 1.0 eV at a hydroxyl, and took 0.3 to 1.0 eV from a metal with trapped electrons, 0.2 ± 0.1 from a hydride's metal and 0.1 ± 0.2 from an O beside a vacancy. Beside a charged defect that was alone, with no free carriers, the shifts would be roughly 0.2 eV higher for each positive charge and lower for each negative one, which can be 100% of them, and that isn't added. The few drawn atoms leave the zero of the shifts with a hole unsure by about 0.04 eV, or 8% of a shift of 0.5 eV. In five defects' cells, a cutoff of 600 eV or four k-points moved r²SCAN's shifts by at most 0.01 eV, or 2% of their mean size. Between gases, such shifts were within about 5% of those of PySCF with all electrons, though each metal had only two or three gases. No larger cell was tried, and no second code has repeated a film. Against hydroxyls' measured O 1s shifts in eight crystalline hydroxides and oxyhydroxides, r²SCAN's were 14% (0.16 eV) off on average, mostly too small, which passes our bar of 25%. LAK's and HSE06's were 12% off. In amorphous InGaZnO₄, ZnGa₂O₄ and ZnAl₂O₄, seven separations of O 1s from a metal's line, less the same in that metal's own oxide, were 92% (0.23 eV) off in r²SCAN, which misses that bar, though the sources themselves scatter by 0.1 to 0.3 eV. The shifts of metal–metal bonds in GaSe and InSe had the right sign and were 33% too small, but are too few for a test. No shift at a vacancy or a hydride was checked."], "members": [{"member": "cell 1, site 157", "r²SCAN": 0.22}, {"member": "cell 2, site 82", "r²SCAN": 0.25}, {"member": "cell 3, site 141", "r²SCAN": 0.2}, {"member": "cell 4, site 122", "r²SCAN": 0.15}, {"member": "cell 5, site 73", "r²SCAN": 0.04}, {"member": "cell 6, site 150", "r²SCAN": 0.2}, {"member": "cell 7, site 80", "r²SCAN": 0.25}, {"member": "cell 8, site 126", "r²SCAN": 0.26}]}, {"quantity": "the change from the perfect film in the number of the cell's O other than a hydroxyl's with an initial-state shift of over +0.8 eV at charge +2", "methods_and_checks": ["Plane-wave PAW DFT in VASP 6.6.1, with the potentials In_d, Ga_d_GW, Zn, O and H, at 450 eV, in a periodic amorphous cell of about 72 metal atoms, made self-consistent at the one k-point (¼, ¼, ¼). Each run begins with a rough one in PBEsol, which in a charged cell gives a BRMIX warning, as it starts from neutral atoms. Every run is a single point at a structure that r²SCAN relaxed in our DFT code, in a cell that a learned potential had quenched. A defect's structure is a minimum from a search about one site. It needn't be the lowest there, nor its charge the stable one. The cell has one defect for about 100 O, and a uniform background cancels any charge. Its O are matched to the perfect film's by the least movement, which also names any vacant site, and a distance from the defect is from the nearest of that site and its H. r²SCAN and LAK are meta-GGAs, and HSE06 is a screened hybrid. A shift is a core electron's binding energy, as XPS sees it, less its element's mean in the perfect cell. An initial-state shift has no hole, and is that of the depth of r²SCAN's 1s level, for the metals too. A shift with the hole comes from the cost in total energy of taking an electron from one atom's O 1s, In 3d, Ga 2p or Zn 2p shell and out of the cell, while the valence electrons relax, without spin, and the atoms and the other core electrons are held. That cost less the 1s level's depth is set against its mean over eight O, or two atoms of that metal, drawn at random from the perfect cell, and the difference is added to the initial-state shift. A defect's cell is aligned with the perfect one on the levels of the half of the atoms that lie furthest from the defect. The atoms described are any hydroxyl's O, the nearest metal to any H on metal and, where electrons are trapped, the nearby metal or pair of metals whose spheres gain most s electrons in r²SCAN. Beside an H, those must also match the metals that hold the electrons in our DFT code. If that leaves no O or no metal, the most changed one is added, which is that within 4 Å whose 1s level the defect moves most, up or down. In, Ga and Zn count as bonded to O within 2.65, 2.35 and 2.5 Å, and to H within 2.45, 2.2 and 2.25, and H to O within 1.3. An initial-state shift can have the wrong sign beside a defect: in our first 450 or so defects, r²SCAN's hole added 0.4 to 1.0 eV at a hydroxyl, and took 0.3 to 1.0 eV from a metal with trapped electrons, 0.2 ± 0.1 from a hydride's metal and 0.1 ± 0.2 from an O beside a vacancy. Beside a charged defect that was alone, with no free carriers, the shifts would be roughly 0.2 eV higher for each positive charge and lower for each negative one, which can be 100% of them, and that isn't added. The few drawn atoms leave the zero of the shifts with a hole unsure by about 0.04 eV, or 8% of a shift of 0.5 eV. In five defects' cells, a cutoff of 600 eV or four k-points moved r²SCAN's shifts by at most 0.01 eV, or 2% of their mean size. Between gases, such shifts were within about 5% of those of PySCF with all electrons, though each metal had only two or three gases. No larger cell was tried, and no second code has repeated a film. Against hydroxyls' measured O 1s shifts in eight crystalline hydroxides and oxyhydroxides, r²SCAN's were 14% (0.16 eV) off on average, mostly too small, which passes our bar of 25%. LAK's and HSE06's were 12% off. In amorphous InGaZnO₄, ZnGa₂O₄ and ZnAl₂O₄, seven separations of O 1s from a metal's line, less the same in that metal's own oxide, were 92% (0.23 eV) off in r²SCAN, which misses that bar, though the sources themselves scatter by 0.1 to 0.3 eV. The shifts of metal–metal bonds in GaSe and InSe had the right sign and were 33% too small, but are too few for a test. No shift at a vacancy or a hydride was checked."], "members": [{"member": "cell 1, site 157", "r²SCAN": 0.0}, {"member": "cell 2, site 82", "r²SCAN": 0.0}, {"member": "cell 3, site 141", "r²SCAN": 1.0}, {"member": "cell 4, site 122", "r²SCAN": 0.0}, {"member": "cell 5, site 73", "r²SCAN": 0.0}, {"member": "cell 6, site 150", "r²SCAN": 2.0}, {"member": "cell 7, site 80", "r²SCAN": 1.0}, {"member": "cell 8, site 126", "r²SCAN": 3.0}]}, {"quantity": "the Ga 2p shift of the nearest metal to an H on metal at charge 0, with the hole, in eV", "methods_and_checks": ["Plane-wave PAW DFT in VASP 6.6.1, with the potentials In_d, Ga_d_GW, Zn, O and H, at 450 eV, in a periodic amorphous cell of about 72 metal atoms, made self-consistent at the one k-point (¼, ¼, ¼). Each run begins with a rough one in PBEsol, which in a charged cell gives a BRMIX warning, as it starts from neutral atoms. Every run is a single point at a structure that r²SCAN relaxed in our DFT code, in a cell that a learned potential had quenched. A defect's structure is a minimum from a search about one site. It needn't be the lowest there, nor its charge the stable one. The cell has one defect for about 100 O, and a uniform background cancels any charge. Its O are matched to the perfect film's by the least movement, which also names any vacant site, and a distance from the defect is from the nearest of that site and its H. r²SCAN and LAK are meta-GGAs, and HSE06 is a screened hybrid. A shift is a core electron's binding energy, as XPS sees it, less its element's mean in the perfect cell. An initial-state shift has no hole, and is that of the depth of r²SCAN's 1s level, for the metals too. A shift with the hole comes from the cost in total energy of taking an electron from one atom's O 1s, In 3d, Ga 2p or Zn 2p shell and out of the cell, while the valence electrons relax, without spin, and the atoms and the other core electrons are held. That cost less the 1s level's depth is set against its mean over eight O, or two atoms of that metal, drawn at random from the perfect cell, and the difference is added to the initial-state shift. A defect's cell is aligned with the perfect one on the levels of the half of the atoms that lie furthest from the defect. The atoms described are any hydroxyl's O, the nearest metal to any H on metal and, where electrons are trapped, the nearby metal or pair of metals whose spheres gain most s electrons in r²SCAN. Beside an H, those must also match the metals that hold the electrons in our DFT code. If that leaves no O or no metal, the most changed one is added, which is that within 4 Å whose 1s level the defect moves most, up or down. In, Ga and Zn count as bonded to O within 2.65, 2.35 and 2.5 Å, and to H within 2.45, 2.2 and 2.25, and H to O within 1.3. An initial-state shift can have the wrong sign beside a defect: in our first 450 or so defects, r²SCAN's hole added 0.4 to 1.0 eV at a hydroxyl, and took 0.3 to 1.0 eV from a metal with trapped electrons, 0.2 ± 0.1 from a hydride's metal and 0.1 ± 0.2 from an O beside a vacancy. Beside a charged defect that was alone, with no free carriers, the shifts would be roughly 0.2 eV higher for each positive charge and lower for each negative one, which can be 100% of them, and that isn't added. The few drawn atoms leave the zero of the shifts with a hole unsure by about 0.04 eV, or 8% of a shift of 0.5 eV. In five defects' cells, a cutoff of 600 eV or four k-points moved r²SCAN's shifts by at most 0.01 eV, or 2% of their mean size. Between gases, such shifts were within about 5% of those of PySCF with all electrons, though each metal had only two or three gases. No larger cell was tried, and no second code has repeated a film. Against hydroxyls' measured O 1s shifts in eight crystalline hydroxides and oxyhydroxides, r²SCAN's were 14% (0.16 eV) off on average, mostly too small, which passes our bar of 25%. LAK's and HSE06's were 12% off. In amorphous InGaZnO₄, ZnGa₂O₄ and ZnAl₂O₄, seven separations of O 1s from a metal's line, less the same in that metal's own oxide, were 92% (0.23 eV) off in r²SCAN, which misses that bar, though the sources themselves scatter by 0.1 to 0.3 eV. The shifts of metal–metal bonds in GaSe and InSe had the right sign and were 33% too small, but are too few for a test. No shift at a vacancy or a hydride was checked."], "members": [{"member": "cell 1, site 157, Ga 48 (3 O and 1 H)", "r²SCAN": -0.15, "LAK": -0.18, "HSE06": -0.16}, {"member": "cell 3, site 141, Ga 43 (4 O and 1 H)", "note": "Its form leaves a lasting rearrangement of the film.", "r²SCAN": -0.18, "LAK": -0.17, "HSE06": -0.19}, {"member": "cell 3, site 141, Ga 53 (3 O and 1 H)", "note": "Its form leaves a lasting rearrangement of the film.", "r²SCAN": 0.04, "LAK": 0.05, "HSE06": 0.05}, {"member": "cell 5, site 73, Ga 42 (3 O and 1 H)", "r²SCAN": -0.04, "LAK": -0.06, "HSE06": -0.06}, {"member": "cell 6, site 150, Ga 59 (3 O and 2 H)", "r²SCAN": -0.14, "LAK": -0.13, "HSE06": -0.14}, {"member": "cell 7, site 80, Ga 46 (3 O and 2 H)", "note": "Its form leaves a lasting rearrangement of the film.", "r²SCAN": 0.23, "LAK": 0.23, "HSE06": 0.25}, {"member": "cell 7, site 80, Ga 54 (3 O and 1 H)", "note": "Its form leaves a lasting rearrangement of the film.", "r²SCAN": 0.12, "LAK": 0.11, "HSE06": 0.11}, {"member": "cell 8, site 126, Ga 50 (4 O and 1 H)", "r²SCAN": -0.02, "LAK": -0.01, "HSE06": -0.02}, {"member": "cell 8, site 126, Ga 56 (3 O and 1 H)", "r²SCAN": -0.01, "LAK": -0.04, "HSE06": -0.04}], "agreement": {"margin": 0.05, "all methods": {"on_each_member's_sign": {"agree": 5, "disagree": 0, "too_close_to_tell": 4}, "on_each_pair's_order": {"agree": 29, "disagree": 0, "too_close_to_tell": 7}}, "LAK against r²SCAN": {"on_each_member's_sign": {"agree": 5, "disagree": 0, "too_close_to_tell": 4}, "on_each_pair's_order": {"agree": 29, "disagree": 0, "too_close_to_tell": 7}, "mean_difference": -0.00556, "mean_absolute_difference_as_percent_of_the_mean_size": 14.0, "mean_absolute_difference_in_changes_between_members_as_percent_of_their_mean_size": 12.7}, "HSE06 against r²SCAN": {"on_each_member's_sign": {"agree": 5, "disagree": 0, "too_close_to_tell": 4}, "on_each_pair's_order": {"agree": 29, "disagree": 0, "too_close_to_tell": 7}, "mean_difference": -0.00556, "mean_absolute_difference_as_percent_of_the_mean_size": 11.8, "mean_absolute_difference_in_changes_between_members_as_percent_of_their_mean_size": 11.3}}}, {"quantity": "the Ga 2p shift of the nearest metal to an H on metal at charge +2, with the hole, in eV", "methods_and_checks": ["Plane-wave PAW DFT in VASP 6.6.1, with the potentials In_d, Ga_d_GW, Zn, O and H, at 450 eV, in a periodic amorphous cell of about 72 metal atoms, made self-consistent at the one k-point (¼, ¼, ¼). Each run begins with a rough one in PBEsol, which in a charged cell gives a BRMIX warning, as it starts from neutral atoms. Every run is a single point at a structure that r²SCAN relaxed in our DFT code, in a cell that a learned potential had quenched. A defect's structure is a minimum from a search about one site. It needn't be the lowest there, nor its charge the stable one. The cell has one defect for about 100 O, and a uniform background cancels any charge. Its O are matched to the perfect film's by the least movement, which also names any vacant site, and a distance from the defect is from the nearest of that site and its H. r²SCAN and LAK are meta-GGAs, and HSE06 is a screened hybrid. A shift is a core electron's binding energy, as XPS sees it, less its element's mean in the perfect cell. An initial-state shift has no hole, and is that of the depth of r²SCAN's 1s level, for the metals too. A shift with the hole comes from the cost in total energy of taking an electron from one atom's O 1s, In 3d, Ga 2p or Zn 2p shell and out of the cell, while the valence electrons relax, without spin, and the atoms and the other core electrons are held. That cost less the 1s level's depth is set against its mean over eight O, or two atoms of that metal, drawn at random from the perfect cell, and the difference is added to the initial-state shift. A defect's cell is aligned with the perfect one on the levels of the half of the atoms that lie furthest from the defect. The atoms described are any hydroxyl's O, the nearest metal to any H on metal and, where electrons are trapped, the nearby metal or pair of metals whose spheres gain most s electrons in r²SCAN. Beside an H, those must also match the metals that hold the electrons in our DFT code. If that leaves no O or no metal, the most changed one is added, which is that within 4 Å whose 1s level the defect moves most, up or down. In, Ga and Zn count as bonded to O within 2.65, 2.35 and 2.5 Å, and to H within 2.45, 2.2 and 2.25, and H to O within 1.3. An initial-state shift can have the wrong sign beside a defect: in our first 450 or so defects, r²SCAN's hole added 0.4 to 1.0 eV at a hydroxyl, and took 0.3 to 1.0 eV from a metal with trapped electrons, 0.2 ± 0.1 from a hydride's metal and 0.1 ± 0.2 from an O beside a vacancy. Beside a charged defect that was alone, with no free carriers, the shifts would be roughly 0.2 eV higher for each positive charge and lower for each negative one, which can be 100% of them, and that isn't added. The few drawn atoms leave the zero of the shifts with a hole unsure by about 0.04 eV, or 8% of a shift of 0.5 eV. In five defects' cells, a cutoff of 600 eV or four k-points moved r²SCAN's shifts by at most 0.01 eV, or 2% of their mean size. Between gases, such shifts were within about 5% of those of PySCF with all electrons, though each metal had only two or three gases. No larger cell was tried, and no second code has repeated a film. Against hydroxyls' measured O 1s shifts in eight crystalline hydroxides and oxyhydroxides, r²SCAN's were 14% (0.16 eV) off on average, mostly too small, which passes our bar of 25%. LAK's and HSE06's were 12% off. In amorphous InGaZnO₄, ZnGa₂O₄ and ZnAl₂O₄, seven separations of O 1s from a metal's line, less the same in that metal's own oxide, were 92% (0.23 eV) off in r²SCAN, which misses that bar, though the sources themselves scatter by 0.1 to 0.3 eV. The shifts of metal–metal bonds in GaSe and InSe had the right sign and were 33% too small, but are too few for a test. No shift at a vacancy or a hydride was checked."], "members": [{"member": "cell 1, site 157, Ga 48 (3 O and 1 H)", "r²SCAN": 0.26, "LAK": 0.26, "HSE06": 0.26}, {"member": "cell 3, site 141, Ga 53 (3 O and 1 H)", "r²SCAN": 0.3, "LAK": 0.32, "HSE06": 0.32}, {"member": "cell 7, site 80, Ga 54 (3 O and 1 H)", "r²SCAN": 0.29, "LAK": 0.3, "HSE06": 0.29}, {"member": "cell 8, site 126, Ga 56 (3 O and 1 H)", "r²SCAN": 0.09, "LAK": 0.06, "HSE06": 0.06}], "agreement": {"margin": 0.05, "all methods": {"on_each_member's_sign": {"agree": 4, "disagree": 0}, "on_each_pair's_order": {"agree": 3, "disagree": 0, "too_close_to_tell": 3}}, "LAK against r²SCAN": {"on_each_member's_sign": {"agree": 4, "disagree": 0}, "on_each_pair's_order": {"agree": 3, "disagree": 0, "too_close_to_tell": 3}, "mean_difference": 0.0, "mean_absolute_difference_as_percent_of_the_mean_size": 6.4, "mean_absolute_difference_in_changes_between_members_as_percent_of_their_mean_size": 24.2}, "HSE06 against r²SCAN": {"on_each_member's_sign": {"agree": 4, "disagree": 0}, "on_each_pair's_order": {"agree": 3, "disagree": 0, "too_close_to_tell": 3}, "mean_difference": -0.0025, "mean_absolute_difference_as_percent_of_the_mean_size": 5.3, "mean_absolute_difference_in_changes_between_members_as_percent_of_their_mean_size": 22.7}}}, {"quantity": "the In 3d shift of the nearest metal to an H on metal at charge 0, with the hole, in eV", "methods_and_checks": ["Plane-wave PAW DFT in VASP 6.6.1, with the potentials In_d, Ga_d_GW, Zn, O and H, at 450 eV, in a periodic amorphous cell of about 72 metal atoms, made self-consistent at the one k-point (¼, ¼, ¼). Each run begins with a rough one in PBEsol, which in a charged cell gives a BRMIX warning, as it starts from neutral atoms. Every run is a single point at a structure that r²SCAN relaxed in our DFT code, in a cell that a learned potential had quenched. A defect's structure is a minimum from a search about one site. It needn't be the lowest there, nor its charge the stable one. The cell has one defect for about 100 O, and a uniform background cancels any charge. Its O are matched to the perfect film's by the least movement, which also names any vacant site, and a distance from the defect is from the nearest of that site and its H. r²SCAN and LAK are meta-GGAs, and HSE06 is a screened hybrid. A shift is a core electron's binding energy, as XPS sees it, less its element's mean in the perfect cell. An initial-state shift has no hole, and is that of the depth of r²SCAN's 1s level, for the metals too. A shift with the hole comes from the cost in total energy of taking an electron from one atom's O 1s, In 3d, Ga 2p or Zn 2p shell and out of the cell, while the valence electrons relax, without spin, and the atoms and the other core electrons are held. That cost less the 1s level's depth is set against its mean over eight O, or two atoms of that metal, drawn at random from the perfect cell, and the difference is added to the initial-state shift. A defect's cell is aligned with the perfect one on the levels of the half of the atoms that lie furthest from the defect. The atoms described are any hydroxyl's O, the nearest metal to any H on metal and, where electrons are trapped, the nearby metal or pair of metals whose spheres gain most s electrons in r²SCAN. Beside an H, those must also match the metals that hold the electrons in our DFT code. If that leaves no O or no metal, the most changed one is added, which is that within 4 Å whose 1s level the defect moves most, up or down. In, Ga and Zn count as bonded to O within 2.65, 2.35 and 2.5 Å, and to H within 2.45, 2.2 and 2.25, and H to O within 1.3. An initial-state shift can have the wrong sign beside a defect: in our first 450 or so defects, r²SCAN's hole added 0.4 to 1.0 eV at a hydroxyl, and took 0.3 to 1.0 eV from a metal with trapped electrons, 0.2 ± 0.1 from a hydride's metal and 0.1 ± 0.2 from an O beside a vacancy. Beside a charged defect that was alone, with no free carriers, the shifts would be roughly 0.2 eV higher for each positive charge and lower for each negative one, which can be 100% of them, and that isn't added. The few drawn atoms leave the zero of the shifts with a hole unsure by about 0.04 eV, or 8% of a shift of 0.5 eV. In five defects' cells, a cutoff of 600 eV or four k-points moved r²SCAN's shifts by at most 0.01 eV, or 2% of their mean size. Between gases, such shifts were within about 5% of those of PySCF with all electrons, though each metal had only two or three gases. No larger cell was tried, and no second code has repeated a film. Against hydroxyls' measured O 1s shifts in eight crystalline hydroxides and oxyhydroxides, r²SCAN's were 14% (0.16 eV) off on average, mostly too small, which passes our bar of 25%. LAK's and HSE06's were 12% off. In amorphous InGaZnO₄, ZnGa₂O₄ and ZnAl₂O₄, seven separations of O 1s from a metal's line, less the same in that metal's own oxide, were 92% (0.23 eV) off in r²SCAN, which misses that bar, though the sources themselves scatter by 0.1 to 0.3 eV. The shifts of metal–metal bonds in GaSe and InSe had the right sign and were 33% too small, but are too few for a test. No shift at a vacancy or a hydride was checked."], "members": [{"member": "cell 1, site 157, In 17 (4 O and 1 H)", "r²SCAN": -0.22, "LAK": -0.23, "HSE06": -0.26}, {"member": "cell 2, site 82, In 1 (4 O and 1 H)", "r²SCAN": -0.11, "LAK": -0.13, "HSE06": -0.14}, {"member": "cell 2, site 82, In 3 (4 O and 1 H)", "r²SCAN": 0.63, "LAK": 0.65, "HSE06": 0.66}, {"member": "cell 4, site 122, In 19 (4 O and 1 H)", "r²SCAN": -0.72, "LAK": -0.78, "HSE06": -0.74}, {"member": "cell 4, site 122, In 35 (5 O and 1 H)", "r²SCAN": -0.19, "LAK": -0.2, "HSE06": -0.21}, {"member": "cell 5, site 73, In 1 (5 O and 1 H)", "r²SCAN": 0.16, "LAK": 0.18, "HSE06": 0.16}], "agreement": {"margin": 0.05, "all methods": {"on_each_member's_sign": {"agree": 6, "disagree": 0}, "on_each_pair's_order": {"agree": 14, "disagree": 0, "too_close_to_tell": 1}}, "LAK against r²SCAN": {"on_each_member's_sign": {"agree": 6, "disagree": 0}, "on_each_pair's_order": {"agree": 14, "disagree": 0, "too_close_to_tell": 1}, "mean_difference": -0.01, "mean_absolute_difference_as_percent_of_the_mean_size": 6.9, "mean_absolute_difference_in_changes_between_members_as_percent_of_their_mean_size": 6.5}, "HSE06 against r²SCAN": {"on_each_member's_sign": {"agree": 6, "disagree": 0}, "on_each_pair's_order": {"agree": 14, "disagree": 0, "too_close_to_tell": 1}, "mean_difference": -0.0133, "mean_absolute_difference_as_percent_of_the_mean_size": 6.9, "mean_absolute_difference_in_changes_between_members_as_percent_of_their_mean_size": 5.5}}}, {"quantity": "the O 1s shift of the most changed O within 4 Å at charge 0, with the hole, in eV", "methods_and_checks": ["Plane-wave PAW DFT in VASP 6.6.1, with the potentials In_d, Ga_d_GW, Zn, O and H, at 450 eV, in a periodic amorphous cell of about 72 metal atoms, made self-consistent at the one k-point (¼, ¼, ¼). Each run begins with a rough one in PBEsol, which in a charged cell gives a BRMIX warning, as it starts from neutral atoms. Every run is a single point at a structure that r²SCAN relaxed in our DFT code, in a cell that a learned potential had quenched. A defect's structure is a minimum from a search about one site. It needn't be the lowest there, nor its charge the stable one. The cell has one defect for about 100 O, and a uniform background cancels any charge. Its O are matched to the perfect film's by the least movement, which also names any vacant site, and a distance from the defect is from the nearest of that site and its H. r²SCAN and LAK are meta-GGAs, and HSE06 is a screened hybrid. A shift is a core electron's binding energy, as XPS sees it, less its element's mean in the perfect cell. An initial-state shift has no hole, and is that of the depth of r²SCAN's 1s level, for the metals too. A shift with the hole comes from the cost in total energy of taking an electron from one atom's O 1s, In 3d, Ga 2p or Zn 2p shell and out of the cell, while the valence electrons relax, without spin, and the atoms and the other core electrons are held. That cost less the 1s level's depth is set against its mean over eight O, or two atoms of that metal, drawn at random from the perfect cell, and the difference is added to the initial-state shift. A defect's cell is aligned with the perfect one on the levels of the half of the atoms that lie furthest from the defect. The atoms described are any hydroxyl's O, the nearest metal to any H on metal and, where electrons are trapped, the nearby metal or pair of metals whose spheres gain most s electrons in r²SCAN. Beside an H, those must also match the metals that hold the electrons in our DFT code. If that leaves no O or no metal, the most changed one is added, which is that within 4 Å whose 1s level the defect moves most, up or down. In, Ga and Zn count as bonded to O within 2.65, 2.35 and 2.5 Å, and to H within 2.45, 2.2 and 2.25, and H to O within 1.3. An initial-state shift can have the wrong sign beside a defect: in our first 450 or so defects, r²SCAN's hole added 0.4 to 1.0 eV at a hydroxyl, and took 0.3 to 1.0 eV from a metal with trapped electrons, 0.2 ± 0.1 from a hydride's metal and 0.1 ± 0.2 from an O beside a vacancy. Beside a charged defect that was alone, with no free carriers, the shifts would be roughly 0.2 eV higher for each positive charge and lower for each negative one, which can be 100% of them, and that isn't added. The few drawn atoms leave the zero of the shifts with a hole unsure by about 0.04 eV, or 8% of a shift of 0.5 eV. In five defects' cells, a cutoff of 600 eV or four k-points moved r²SCAN's shifts by at most 0.01 eV, or 2% of their mean size. Between gases, such shifts were within about 5% of those of PySCF with all electrons, though each metal had only two or three gases. No larger cell was tried, and no second code has repeated a film. Against hydroxyls' measured O 1s shifts in eight crystalline hydroxides and oxyhydroxides, r²SCAN's were 14% (0.16 eV) off on average, mostly too small, which passes our bar of 25%. LAK's and HSE06's were 12% off. In amorphous InGaZnO₄, ZnGa₂O₄ and ZnAl₂O₄, seven separations of O 1s from a metal's line, less the same in that metal's own oxide, were 92% (0.23 eV) off in r²SCAN, which misses that bar, though the sources themselves scatter by 0.1 to 0.3 eV. The shifts of metal–metal bonds in GaSe and InSe had the right sign and were 33% too small, but are too few for a test. No shift at a vacancy or a hydride was checked."], "members": [{"member": "cell 1, site 157, O 110 (In2Ga)", "r²SCAN": -0.5, "LAK": -0.49, "HSE06": -0.53}, {"member": "cell 2, site 82, O 107 (In2GaZn)", "r²SCAN": 0.06, "LAK": 0.04, "HSE06": 0.07}, {"member": "cell 3, site 141, O 159 (In3)", "note": "Its form leaves a lasting rearrangement of the film.", "r²SCAN": 0.09, "LAK": 0.13, "HSE06": 0.12}, {"member": "cell 4, site 122, O 126 (InGa2)", "r²SCAN": -0.87, "LAK": -0.91, "HSE06": -0.89}, {"member": "cell 5, site 73, O 124 (In4)", "r²SCAN": -0.72, "LAK": -0.74, "HSE06": -0.73}, {"member": "cell 6, site 150, O 86 (In2Zn2)", "r²SCAN": 0.12, "LAK": 0.12, "HSE06": 0.11}, {"member": "cell 7, site 80, O 144 (In2GaZn)", "note": "Its form leaves a lasting rearrangement of the film.", "r²SCAN": 1.0, "LAK": 1.03, "HSE06": 1.03}, {"member": "cell 8, site 126, O 118 (InGaZn2)", "r²SCAN": 0.12, "LAK": 0.08, "HSE06": 0.08}], "agreement": {"margin": 0.05, "all methods": {"on_each_member's_sign": {"agree": 7, "disagree": 0, "too_close_to_tell": 1}, "on_each_pair's_order": {"agree": 22, "disagree": 0, "too_close_to_tell": 6}}, "LAK against r²SCAN": {"on_each_member's_sign": {"agree": 7, "disagree": 0, "too_close_to_tell": 1}, "on_each_pair's_order": {"agree": 23, "disagree": 0, "too_close_to_tell": 5}, "mean_difference": -0.005, "mean_absolute_difference_as_percent_of_the_mean_size": 5.7, "mean_absolute_difference_in_changes_between_members_as_percent_of_their_mean_size": 5.3}, "HSE06 against r²SCAN": {"on_each_member's_sign": {"agree": 8, "disagree": 0}, "on_each_pair's_order": {"agree": 22, "disagree": 0, "too_close_to_tell": 6}, "mean_difference": -0.005, "mean_absolute_difference_as_percent_of_the_mean_size": 5.2, "mean_absolute_difference_in_changes_between_members_as_percent_of_their_mean_size": 4.6}}}, {"quantity": "the O 1s shift of a hydroxyl's O at charge +2, with the hole, in eV", "methods_and_checks": ["Plane-wave PAW DFT in VASP 6.6.1, with the potentials In_d, Ga_d_GW, Zn, O and H, at 450 eV, in a periodic amorphous cell of about 72 metal atoms, made self-consistent at the one k-point (¼, ¼, ¼). Each run begins with a rough one in PBEsol, which in a charged cell gives a BRMIX warning, as it starts from neutral atoms. Every run is a single point at a structure that r²SCAN relaxed in our DFT code, in a cell that a learned potential had quenched. A defect's structure is a minimum from a search about one site. It needn't be the lowest there, nor its charge the stable one. The cell has one defect for about 100 O, and a uniform background cancels any charge. Its O are matched to the perfect film's by the least movement, which also names any vacant site, and a distance from the defect is from the nearest of that site and its H. r²SCAN and LAK are meta-GGAs, and HSE06 is a screened hybrid. A shift is a core electron's binding energy, as XPS sees it, less its element's mean in the perfect cell. An initial-state shift has no hole, and is that of the depth of r²SCAN's 1s level, for the metals too. A shift with the hole comes from the cost in total energy of taking an electron from one atom's O 1s, In 3d, Ga 2p or Zn 2p shell and out of the cell, while the valence electrons relax, without spin, and the atoms and the other core electrons are held. That cost less the 1s level's depth is set against its mean over eight O, or two atoms of that metal, drawn at random from the perfect cell, and the difference is added to the initial-state shift. A defect's cell is aligned with the perfect one on the levels of the half of the atoms that lie furthest from the defect. The atoms described are any hydroxyl's O, the nearest metal to any H on metal and, where electrons are trapped, the nearby metal or pair of metals whose spheres gain most s electrons in r²SCAN. Beside an H, those must also match the metals that hold the electrons in our DFT code. If that leaves no O or no metal, the most changed one is added, which is that within 4 Å whose 1s level the defect moves most, up or down. In, Ga and Zn count as bonded to O within 2.65, 2.35 and 2.5 Å, and to H within 2.45, 2.2 and 2.25, and H to O within 1.3. An initial-state shift can have the wrong sign beside a defect: in our first 450 or so defects, r²SCAN's hole added 0.4 to 1.0 eV at a hydroxyl, and took 0.3 to 1.0 eV from a metal with trapped electrons, 0.2 ± 0.1 from a hydride's metal and 0.1 ± 0.2 from an O beside a vacancy. Beside a charged defect that was alone, with no free carriers, the shifts would be roughly 0.2 eV higher for each positive charge and lower for each negative one, which can be 100% of them, and that isn't added. The few drawn atoms leave the zero of the shifts with a hole unsure by about 0.04 eV, or 8% of a shift of 0.5 eV. In five defects' cells, a cutoff of 600 eV or four k-points moved r²SCAN's shifts by at most 0.01 eV, or 2% of their mean size. Between gases, such shifts were within about 5% of those of PySCF with all electrons, though each metal had only two or three gases. No larger cell was tried, and no second code has repeated a film. Against hydroxyls' measured O 1s shifts in eight crystalline hydroxides and oxyhydroxides, r²SCAN's were 14% (0.16 eV) off on average, mostly too small, which passes our bar of 25%. LAK's and HSE06's were 12% off. In amorphous InGaZnO₄, ZnGa₂O₄ and ZnAl₂O₄, seven separations of O 1s from a metal's line, less the same in that metal's own oxide, were 92% (0.23 eV) off in r²SCAN, which misses that bar, though the sources themselves scatter by 0.1 to 0.3 eV. The shifts of metal–metal bonds in GaSe and InSe had the right sign and were 33% too small, but are too few for a test. No shift at a vacancy or a hydride was checked."], "members": [{"member": "cell 1, site 157, O 73 (InGa)", "r²SCAN": 1.57, "LAK": 1.7, "HSE06": 1.58}, {"member": "cell 2, site 82, O 102 (InGa)", "r²SCAN": 1.97, "LAK": 2.1, "HSE06": 2.01}, {"member": "cell 3, site 141, O 148 (In2Ga)", "r²SCAN": 1.79, "LAK": 1.93, "HSE06": 1.82}, {"member": "cell 4, site 122, O 80 (In2Ga)", "r²SCAN": 1.5, "LAK": 1.62, "HSE06": 1.5}, {"member": "cell 5, site 73, O 145 (InGa)", "r²SCAN": 1.99, "LAK": 2.15, "HSE06": 2.03}, {"member": "cell 6, site 150, O 106 (InGa)", "r²SCAN": 1.92, "LAK": 2.09, "HSE06": 1.95}, {"member": "cell 7, site 80, O 90 (In2Ga)", "r²SCAN": 1.52, "LAK": 1.66, "HSE06": 1.52}, {"member": "cell 8, site 126, O 147 (Ga2)", "r²SCAN": 1.0, "LAK": 1.09, "HSE06": 1.0}], "agreement": {"margin": 0.05, "all methods": {"on_each_member's_sign": {"agree": 8, "disagree": 0}, "on_each_pair's_order": {"agree": 24, "disagree": 0, "too_close_to_tell": 4}}, "LAK against r²SCAN": {"on_each_member's_sign": {"agree": 8, "disagree": 0}, "on_each_pair's_order": {"agree": 24, "disagree": 0, "too_close_to_tell": 4}, "mean_difference": 0.135, "mean_absolute_difference_as_percent_of_the_mean_size": 8.1, "mean_absolute_difference_in_changes_between_members_as_percent_of_their_mean_size": 7.5}, "HSE06 against r²SCAN": {"on_each_member's_sign": {"agree": 8, "disagree": 0}, "on_each_pair's_order": {"agree": 24, "disagree": 0, "too_close_to_tell": 4}, "mean_difference": 0.0187, "mean_absolute_difference_as_percent_of_the_mean_size": 1.1, "mean_absolute_difference_in_changes_between_members_as_percent_of_their_mean_size": 5.5}}}, {"quantity": "the In 3d shift of the nearest metal to an H on metal at charge +2, with the hole, in eV", "methods_and_checks": ["Plane-wave PAW DFT in VASP 6.6.1, with the potentials In_d, Ga_d_GW, Zn, O and H, at 450 eV, in a periodic amorphous cell of about 72 metal atoms, made self-consistent at the one k-point (¼, ¼, ¼). Each run begins with a rough one in PBEsol, which in a charged cell gives a BRMIX warning, as it starts from neutral atoms. Every run is a single point at a structure that r²SCAN relaxed in our DFT code, in a cell that a learned potential had quenched. A defect's structure is a minimum from a search about one site. It needn't be the lowest there, nor its charge the stable one. The cell has one defect for about 100 O, and a uniform background cancels any charge. Its O are matched to the perfect film's by the least movement, which also names any vacant site, and a distance from the defect is from the nearest of that site and its H. r²SCAN and LAK are meta-GGAs, and HSE06 is a screened hybrid. A shift is a core electron's binding energy, as XPS sees it, less its element's mean in the perfect cell. An initial-state shift has no hole, and is that of the depth of r²SCAN's 1s level, for the metals too. A shift with the hole comes from the cost in total energy of taking an electron from one atom's O 1s, In 3d, Ga 2p or Zn 2p shell and out of the cell, while the valence electrons relax, without spin, and the atoms and the other core electrons are held. That cost less the 1s level's depth is set against its mean over eight O, or two atoms of that metal, drawn at random from the perfect cell, and the difference is added to the initial-state shift. A defect's cell is aligned with the perfect one on the levels of the half of the atoms that lie furthest from the defect. The atoms described are any hydroxyl's O, the nearest metal to any H on metal and, where electrons are trapped, the nearby metal or pair of metals whose spheres gain most s electrons in r²SCAN. Beside an H, those must also match the metals that hold the electrons in our DFT code. If that leaves no O or no metal, the most changed one is added, which is that within 4 Å whose 1s level the defect moves most, up or down. In, Ga and Zn count as bonded to O within 2.65, 2.35 and 2.5 Å, and to H within 2.45, 2.2 and 2.25, and H to O within 1.3. An initial-state shift can have the wrong sign beside a defect: in our first 450 or so defects, r²SCAN's hole added 0.4 to 1.0 eV at a hydroxyl, and took 0.3 to 1.0 eV from a metal with trapped electrons, 0.2 ± 0.1 from a hydride's metal and 0.1 ± 0.2 from an O beside a vacancy. Beside a charged defect that was alone, with no free carriers, the shifts would be roughly 0.2 eV higher for each positive charge and lower for each negative one, which can be 100% of them, and that isn't added. The few drawn atoms leave the zero of the shifts with a hole unsure by about 0.04 eV, or 8% of a shift of 0.5 eV. In five defects' cells, a cutoff of 600 eV or four k-points moved r²SCAN's shifts by at most 0.01 eV, or 2% of their mean size. Between gases, such shifts were within about 5% of those of PySCF with all electrons, though each metal had only two or three gases. No larger cell was tried, and no second code has repeated a film. Against hydroxyls' measured O 1s shifts in eight crystalline hydroxides and oxyhydroxides, r²SCAN's were 14% (0.16 eV) off on average, mostly too small, which passes our bar of 25%. LAK's and HSE06's were 12% off. In amorphous InGaZnO₄, ZnGa₂O₄ and ZnAl₂O₄, seven separations of O 1s from a metal's line, less the same in that metal's own oxide, were 92% (0.23 eV) off in r²SCAN, which misses that bar, though the sources themselves scatter by 0.1 to 0.3 eV. The shifts of metal–metal bonds in GaSe and InSe had the right sign and were 33% too small, but are too few for a test. No shift at a vacancy or a hydride was checked."], "members": [{"member": "cell 2, site 82, In 3 (4 O and 1 H)", "r²SCAN": 0.59, "LAK": 0.59, "HSE06": 0.62}, {"member": "cell 4, site 122, In 35 (5 O and 1 H)", "r²SCAN": 0.15, "LAK": 0.14, "HSE06": 0.15}, {"member": "cell 5, site 73, In 27 (5 O and 1 H)", "r²SCAN": -0.13, "LAK": -0.14, "HSE06": -0.14}], "agreement": {"margin": 0.05, "all methods": {"on_each_member's_sign": {"agree": 3, "disagree": 0}, "on_each_pair's_order": {"agree": 3, "disagree": 0}}, "LAK against r²SCAN": {"on_each_member's_sign": {"agree": 3, "disagree": 0}, "on_each_pair's_order": {"agree": 3, "disagree": 0}, "mean_difference": -0.00667, "mean_absolute_difference_as_percent_of_the_mean_size": 2.3, "mean_absolute_difference_in_changes_between_members_as_percent_of_their_mean_size": 1.4}, "HSE06 against r²SCAN": {"on_each_member's_sign": {"agree": 3, "disagree": 0}, "on_each_pair's_order": {"agree": 3, "disagree": 0}, "mean_difference": 0.00667, "mean_absolute_difference_as_percent_of_the_mean_size": 4.6, "mean_absolute_difference_in_changes_between_members_as_percent_of_their_mean_size": 5.6}}}]}